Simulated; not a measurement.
{"material": "amorphous SiO₂/largely crystalline HfO₂ with an oxide layer of Gd", "family": "dipole layers between amorphous silica and largely crystalline hafnia", "design": {"dopant": "Gd", "codopant": null, "share": 50}, "added_cations_1e14_per_cm2": {"Gd": 7.26}, "method": "Learned potentials made this structure. NEP89 quenched the two films, and PET-MAD relaxed them, and then, with every mass set to 25 u, melted the middle of the stack at 5000 K, held it at 3200 K for 4.5 ps, cooled it to 1400 K in 9 ps and then to 100 K, and relaxed it. r²SCAN in VASP at 420 eV (PAW, Γ point, dipole correction) then relaxed it for up to 12 steps, towards 0.12 eV/Å. Atoms tagged 0 stayed where the potentials put them, and those tagged 2 moved as one body. A threshold shift is the vacuum step of a blank, which is the same stack with a layer of HfO₂, less this stack's. The learned potential is poor for open 4f shells, so it melted Y in place of Gd, and only the DFT relaxation tells the two apart. There Gd is trivalent, with its 4f electrons held in the core, so their levels are left out of the gap. Our DFT code has no PAW file of Eu, Gd or Yb with 4f in the core, so VASP calculated these cells. The undoped ones are our DFT code's.", "check_against_measurements": "This method missed its check: for six elements, differences between mean shifts were 0.32 V off, where 0.25 was allowed and predicting no change gives 0.44. That supports a large change's direction, and not its size. The other quantities are unchecked. Measured with Gd alone, in other stacks: about −0.35 V from a cap of unknown dose, though +0.11 V without the gate's silicon overlayer (Caraveo-Frescas et al., Applied Physics Letters, 2012).", "limits": "There is no silicon channel, gate metal or fixed charge, and the layer was put at the interface by hand. The potentials have no explicit long-range electrostatics. PET-MAD's energies favour large dipoles more than r²SCAN's do, so it probably exaggerates differences between layers. The slab's free faces can set its gap. The melt's height is fixed by an assumed volume for each oxide, which the added thickness mostly repeats.", "note": "This is one small glass. Its step scatters from glass to glass by 0.6 to 1.2 V, depending on the layer, so only the mean of many is a prediction. A state's shares are of its weight inside VASP's PAW spheres, and another division would give other shares.", "zero_of_the_shifts": "The blank only adds HfO₂ to HfO₂, which should shift nothing, yet its vacuum step lies 0.26 ± 0.05 V from that of the stack with no layer, for an unknown cause. So the zero of these shifts is unsure by about that much, and those from the blank were mostly more negative than the measured ones.", "threshold_shift_of_all_cells_V": {"mean": -0.396, "standard_error": 0.07, "cells": 127, "mean_from_the_stack_with_no_layer": -0.132}, "r2SCAN": {"vacuum_step_hafnia_less_silica_eV": -1.928, "slab_gap_eV": 3.922, "highest_filled_state_shares": {"O": 0.92, "Si": 0.0, "Hf": 0.0, "Gd": 0.08}, "lowest_empty_state_shares": {"O": 0.14, "Si": 0.0, "Hf": 0.85, "Gd": 0.0}, "threshold_shift_V": 0.226, "largest_force_left_eV_per_angstrom": 0.105, "dopants": {"Gd": {"effective_coordination_number": 5.61, "oxygen_bond_angstrom": 2.308, "share_of_its_oxygens_on_Si": 0.52, "share_of_its_oxygens_on_Hf": 0.56}}, "Si_O_Si_bridges": 40, "oxygens_on_one_Si": 17, "O_O_bonds": 0}, "structure_from_the_learned_potentials": {"cell_angstrom": [10.5, 10.5, 29.0], "elements": "O O O O O Si Si Si Si O Si Si O O O O O O O O Si Si O O Si Si O O O O Si O O Si Si O O Si O O Si Si Si Si O Si O O O O O O Si Si O O O Si O O O O O Si O O O O O Si O O Hf O Hf Hf Hf Hf O O O O O O O O O O O Hf O O O O O O O O O O O O O O Hf Hf Hf O O O O O Hf Hf Hf O O O O O Hf Hf Hf Hf Hf Hf O Hf O Hf Hf O O O O O Hf Hf O O Hf O O O Gd O O Gd O O O Gd O Gd O O Gd O Gd O O Gd Gd O", "tags": "01101001111001001110010101100011110000111111101110000111000000000011100122111121112121122122212112121221121221212121121212212222112211112122211211111111111111111111", "positions_angstrom": [[1.5, 6.109, 8.481], [8.029, 8.906, 10.763], [10.206, 6.413, 16.457], [9.453, 1.032, 5.154], [7.016, 9.756, 15.743], [4.208, 8.184, 6.16], [9.647, 2.476, 5.949], [5.684, 8.926, 15.328], [0.126, 2.858, 18.998], [5.393, 8.334, 11.293], [7.171, 3.967, 9.37], [3.072, 6.487, 8.348], [7.533, 4.379, 7.851], [9.362, 7.73, 14.23], [8.498, 3.562, 5.536], [2.8, 2.696, 7.474], [2.15, 1.65, 9.722], [1.21, 7.355, 12.986], [3.961, 6.498, 12.42], [9.347, 2.106, 7.512], [7.524, 4.675, 6.264], [8.514, 5.362, 10.678], [7.769, 8.031, 7.593], [1.566, 9.742, 13.687], [6.704, 9.218, 7.623], [0.104, 6.894, 8.827], [0.038, 9.555, 11.717], [3.265, 4.152, 5.389], [8.193, 6.123, 5.88], [9.105, 8.671, 5.353], [2.598, 2.406, 11.142], [4.232, 2.068, 11.035], [10.344, 5.132, 13.977], [5.254, 1.466, 9.939], [9.963, 10.041, 5.666], [0.976, 9.902, 5.146], [5.645, 8.907, 6.438], [2.952, 1.328, 8.338], [6.204, 0.37, 10.672], [2.354, 4.001, 11.29], [9.14, 6.208, 13.691], [3.944, 7.598, 11.214], [9.578, 9.387, 10.415], [1.406, 8.844, 12.339], [9.666, 5.928, 9.706], [2.338, 2.895, 5.917], [9.335, 0.305, 9.627], [3.652, 6.791, 9.837], [6.94, 5.456, 10.121], [3.351, 7.867, 7.513], [0.69, 3.065, 5.785], [9.98, 10.101, 7.288], [4.397, 5.188, 6.027], [6.439, 9.264, 10.499], [5.95, 8.971, 8.997], [1.884, 1.764, 12.437], [5.934, 4.643, 5.824], [2.359, 10.478, 5.762], [3.961, 5.355, 7.596], [3.424, 9.337, 5.34], [2.252, 0.192, 7.394], [2.692, 1.472, 5.167], [4.458, 0.77, 8.602], [8.807, 7.499, 6.486], [10.143, 7.243, 7.349], [4.354, 6.725, 5.412], [0.002, 8.314, 9.603], [8.501, 3.728, 10.353], [6.154, 2.728, 9.4], [9.003, 0.622, 8.07], [7.481, 0.161, 7.64], [5.818, 7.429, 16.158], [3.944, 4.881, 23.425], [5.094, 3.13, 23.85], [3.389, 0.967, 16.196], [3.007, 4.846, 19.705], [5.671, 6.726, 18.418], [3.234, 4.214, 16.377], [10.344, 3.14, 23.854], [9.609, 2.286, 15.07], [4.141, 10.133, 20.202], [4.457, 9.943, 15.586], [2.652, 3.137, 23.8], [6.849, 6.647, 20.176], [5.415, 4.881, 22.036], [9.29, 10.159, 19.817], [7.382, 3.142, 16.458], [5.414, 8.383, 22.033], [10.341, 10.138, 23.848], [5.488, 10.041, 18.732], [7.899, 10.137, 23.799], [7.941, 8.387, 21.842], [5.415, 1.384, 22.031], [7.272, 5.184, 18.102], [2.65, 10.134, 23.796], [3.847, 0.689, 18.06], [9.426, 2.947, 20.19], [2.694, 1.389, 21.841], [2.282, 2.639, 15.458], [2.692, 8.388, 21.836], [5.696, 8.331, 13.852], [5.091, 10.133, 23.846], [5.089, 6.631, 23.848], [1.629, 6.597, 20.146], [8.34, 8.328, 19.78], [1.28, 10.139, 22.323], [2.891, 1.378, 19.75], [7.943, 4.885, 21.844], [10.34, 6.636, 23.85], [1.654, 8.166, 18.011], [7.898, 6.64, 23.799], [10.088, 4.294, 18.262], [6.533, 3.133, 22.324], [6.057, 3.347, 17.904], [1.283, 3.14, 22.325], [1.418, 3.334, 20.168], [9.589, 8.194, 18.182], [7.944, 1.389, 21.843], [6.822, 10.13, 20.253], [7.901, 3.137, 23.801], [0.394, 6.541, 18.347], [3.942, 8.382, 23.422], [9.192, 8.386, 23.427], [8.354, 4.795, 19.777], [6.529, 6.633, 22.324], [9.196, 4.886, 23.428], [2.648, 6.638, 23.792], [3.947, 1.383, 23.424], [9.446, 6.471, 19.876], [8.126, 1.309, 19.737], [6.531, 10.134, 22.324], [0.164, 8.388, 22.037], [6.694, 1.191, 18.156], [4.764, 5.015, 17.624], [9.436, 1.681, 18.114], [4.165, 6.49, 19.814], [9.196, 1.388, 23.428], [2.899, 8.348, 19.684], [0.166, 1.392, 22.037], [2.693, 4.883, 21.839], [1.278, 6.637, 22.321], [7.83, 5.725, 14.635], [4.604, 2.71, 16.536], [0.164, 4.887, 22.035], [9.218, 4.305, 15.916], [2.731, 8.718, 11.391], [1.321, 1.79, 18.421], [0.346, 10.165, 18.116], [8.647, 6.028, 12.134], [6.981, 8.446, 18.275], [2.096, 5.077, 17.87], [0.882, 1.332, 14.24], [4.418, 8.392, 18.28], [5.507, 6.293, 14.087], [3.508, 5.315, 14.791], [4.015, 3.093, 19.464], [8.238, 1.073, 16.249], [6.868, 3.2, 19.928], [0.799, 8.419, 15.233], [1.658, 0.04, 16.154], [1.625, 10.084, 20.065], [8.333, 7.953, 16.284], [2.066, 5.325, 12.925], [9.696, 9.747, 16.098]]}, "structure_after_r2SCAN": {"cell_angstrom": [10.5, 10.5, 29.0], "elements": "O O O O O Si Si Si Si O Si Si O O O O O O O O Si Si O O Si Si O O O O Si O O Si Si O O Si O O Si Si Si Si O Si O O O O O O Si Si O O O Si O O O O O Si O O O O O Si O O Hf O Hf Hf Hf Hf O O O O O O O O O O O Hf O O O O O O O O O O O O O O Hf Hf Hf O O O O O Hf Hf Hf O O O O O Hf Hf Hf Hf Hf Hf O Hf O Hf Hf O O O O O Hf Hf O O Hf O O O Gd O O Gd O O O Gd O Gd O O Gd O Gd O O Gd Gd O", "tags": "01101001111001001110010101100011110000111111101110000111000000000011100122111121112121122122212112121221121221212121121212212222112211112122211211111111111111111111", "positions_angstrom": [[1.5, 6.109, 8.481], [8.028, 8.88, 10.799], [10.279, 5.954, 16.446], [9.453, 1.032, 5.154], [7.018, 9.294, 15.789], [4.208, 8.184, 6.16], [9.647, 2.476, 5.949], [5.702, 8.47, 15.336], [0.155, 2.384, 18.988], [5.393, 8.261, 11.303], [7.21, 3.876, 9.342], [3.072, 6.487, 8.348], [7.533, 4.379, 7.851], [9.446, 7.37, 14.239], [8.498, 3.562, 5.536], [2.8, 2.696, 7.474], [2.145, 1.576, 9.725], [1.182, 7.123, 12.847], [3.973, 6.336, 12.397], [9.347, 2.106, 7.512], [7.524, 4.675, 6.264], [8.569, 5.223, 10.646], [7.769, 8.031, 7.593], [1.622, 9.476, 13.669], [6.704, 9.218, 7.623], [0.098, 6.869, 8.819], [0.058, 9.478, 11.73], [3.265, 4.152, 5.389], [8.193, 6.123, 5.88], [9.105, 8.671, 5.353], [2.622, 2.394, 11.078], [4.257, 2.075, 11.011], [10.417, 4.78, 13.922], [5.27, 1.418, 9.932], [9.963, 10.041, 5.666], [0.976, 9.902, 5.146], [5.645, 8.907, 6.438], [2.952, 1.328, 8.338], [6.168, 0.312, 10.719], [2.364, 3.984, 11.084], [9.218, 5.863, 13.685], [3.969, 7.477, 11.225], [9.572, 9.353, 10.425], [1.398, 8.643, 12.29], [9.661, 5.884, 9.677], [2.338, 2.895, 5.917], [9.328, 0.272, 9.632], [3.695, 6.722, 9.822], [6.971, 5.317, 10.172], [3.351, 7.867, 7.513], [0.69, 3.065, 5.785], [9.98, 10.101, 7.288], [4.397, 5.188, 6.027], [6.431, 9.207, 10.521], [5.965, 8.959, 9.006], [1.959, 1.847, 12.445], [5.934, 4.643, 5.824], [2.359, 10.478, 5.762], [3.961, 5.355, 7.596], [3.424, 9.337, 5.34], [2.252, 0.192, 7.394], [2.692, 1.472, 5.167], [4.458, 0.77, 8.602], [8.807, 7.499, 6.486], [10.143, 7.243, 7.349], [4.354, 6.725, 5.412], [-0.017, 8.275, 9.614], [8.581, 3.607, 10.254], [6.213, 2.632, 9.376], [9.003, 0.622, 8.07], [7.481, 0.161, 7.64], [5.819, 6.962, 16.13], [3.991, 4.384, 23.374], [5.141, 2.633, 23.799], [3.418, 0.53, 16.184], [3.034, 4.356, 19.674], [5.703, 6.245, 18.396], [3.305, 3.794, 16.338], [10.391, 2.642, 23.803], [9.631, 1.893, 15.035], [4.183, 9.655, 20.161], [4.459, 9.466, 15.617], [2.699, 2.64, 23.75], [6.884, 6.156, 20.144], [5.462, 4.384, 21.985], [9.292, 9.68, 19.781], [7.38, 2.7, 16.42], [5.461, 7.886, 21.982], [10.388, 9.641, 23.798], [5.522, 9.566, 18.69], [7.946, 9.64, 23.748], [7.988, 7.889, 21.791], [5.462, 0.887, 21.98], [7.329, 4.73, 18.067], [2.697, 9.637, 23.745], [3.87, 0.213, 18.033], [9.46, 2.456, 20.184], [2.741, 0.892, 21.79], [2.321, 2.236, 15.492], [2.739, 7.891, 21.786], [5.771, 7.933, 13.84], [5.138, 9.636, 23.795], [5.136, 6.134, 23.797], [1.669, 6.105, 20.113], [8.362, 7.837, 19.747], [1.327, 9.642, 22.272], [2.94, 0.883, 19.718], [7.99, 4.388, 21.793], [10.387, 6.138, 23.799], [1.709, 7.682, 17.995], [7.945, 6.142, 23.748], [10.128, 3.834, 18.268], [6.58, 2.636, 22.273], [6.088, 2.88, 17.872], [1.33, 2.642, 22.274], [1.452, 2.876, 20.143], [9.627, 7.697, 18.184], [7.991, 0.892, 21.792], [6.844, 9.656, 20.212], [7.948, 2.64, 23.75], [0.438, 6.073, 18.33], [3.989, 7.885, 23.371], [9.24, 7.889, 23.376], [8.402, 4.317, 19.743], [6.576, 6.136, 22.274], [9.243, 4.388, 23.377], [2.695, 6.141, 23.741], [3.994, 0.886, 23.374], [9.48, 5.984, 19.859], [8.149, 0.835, 19.699], [6.578, 9.637, 22.273], [0.211, 7.891, 21.986], [6.709, 0.729, 18.134], [4.822, 4.545, 17.591], [9.455, 1.241, 18.099], [4.196, 5.994, 19.766], [9.243, 0.891, 23.377], [2.947, 7.857, 19.651], [0.213, 0.895, 21.986], [2.74, 4.386, 21.788], [1.325, 6.14, 22.27], [7.917, 5.363, 14.628], [4.63, 2.251, 16.526], [0.211, 4.39, 21.984], [9.237, 3.885, 15.917], [2.745, 8.586, 11.38], [1.347, 1.307, 18.436], [0.37, 9.697, 18.113], [8.718, 5.774, 12.136], [7.0, 7.959, 18.266], [2.155, 4.607, 17.834], [0.934, 1.069, 14.153], [4.458, 7.908, 18.272], [5.56, 5.866, 13.995], [3.58, 4.879, 14.734], [4.04, 2.608, 19.44], [8.257, 0.625, 16.188], [6.918, 2.725, 19.882], [0.892, 8.07, 15.226], [1.691, -0.368, 16.148], [1.677, 9.587, 20.056], [8.369, 7.464, 16.269], [2.075, 5.068, 12.885], [9.725, 9.288, 16.113]]}, "run_times": ["melt and quench of 2 cells with the learned potential PET-MAD, 64 runs (164 atoms): 2,354 to 4,982 s each on 4 vCPUs (AMD EPYC, Intel Xeon).", "r²SCAN relaxation in VASP, 128 runs (164 atoms): 1,077 to 14,718 s each on 16 vCPUs (AMD EPYC, Intel Xeon).", "HSE06 single point in VASP, 4 runs (164 atoms): 1,086 to 1,858 s each on 16 vCPUs (AMD EPYC)."]}